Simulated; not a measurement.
{"formula": "CrTi(PO4)3", "space_group": "P1", "property": "relaxed structure and formation energy", "method": {"name": "r²SCAN+U (U = 1 eV on Cr and 1.4 eV on Ti)", "program": "dft", "known_error": "On oxides and halides with a U in our tests, it missed measured formation enthalpies by 0.03 eV per atom and volumes by 1% on average. Its competing phases and elements may have used any of our builds. Put on one zero, their energies agreed within 0.13 meV per atom in nine of ten, but about one magnetic run in fifty ended in another state."}, "notes": ["A learned potential took the relaxation's first steps, and DFT finished it. No distortion of lower symmetry was looked for, except any that an order of spins or orbitals brings, so the crystal may be unstable against one.", "The hull is built from a list of measured and predicted phases of these elements, in the same method. Most of those were relaxed by a learned potential and then loosely by DFT, which in a few left the potential's cell as it was.", "The energies of the metals with a U, and of O₂, F₂ and Cl₂, each have a shift that is fitted to measured formation enthalpies.", "A label such as Cr1 counts that element's sites, in the structure's order.", "The formation energy is relative to Cr's fitted energy, Ti's fitted energy, black P (measured enthalpies usually start from red P or else from white P, which lies higher) and O₂'s fitted energy.", "r²SCAN+U can choose the wrong magnetic order, or give one to a crystal that really has none.", "With a U, an order of the d orbitals can distort a crystal far more than it really does."], "caution": "Some of these results are doubtful; see the notes after them.", "values": {"formation_energy_eV_per_atom": -2.418, "energy_above_hull_meV_per_atom": 78, "band_gap_eV": 0.24, "gap_is_direct": true, "least_direct_gap_eV": 0.24, "density_g_per_cm3": 2.93, "volume_Å3_per_atom": 12.82, "magnetic_order": "ferromagnetic", "kind_of_order_is_decided_in_this_method": true, "net_moment_μB_per_formula_unit": 1.0, "dimensions_of_bonding": 3, "is_polar": true, "nearest_neighbours_Å": {"P–O": 1.51, "Cr–O": 1.78, "Ti–O": 1.9}, "neighbours": {"Cr1 and Cr2": "6 O at 1.78 to 1.94 Å [CrO₆ octahedron]", "Ti1 and Ti2": "6 O at 1.90 to 1.96 Å [TiO₆ octahedron, angles 87 to 95°]", "P1, P2, P3, P4, P5 and P6": "4 O at 1.51 to 1.57 Å", "O1, O2, O5, O7, O10, O12, O13, O15, O17, O19, O22 and O24": "1 P at 1.51 to 1.52 Å and 1 Ti at 1.90 to 1.96 Å (P–O–Ti 142 to 173°)", "O3, O4, O6, O8, O9, O11, O14, O16, O18, O20, O21 and O23": "1 P at 1.52 to 1.57 Å and 1 Cr at 1.78 to 1.94 Å (P–O–Cr 137 to 168°)"}, "lowest_mixture_of_other_formulas": [{"formula": "TiP2O7", "space_group": "P2_1/c", "share_of_atoms": 0.588, "formation_energy_eV_per_atom": -2.761, "structure_is_by_analogy": true}, {"formula": "CrPO4", "space_group": "Imma", "share_of_atoms": 0.353, "formation_energy_eV_per_atom": -2.47, "structure_is_from": "the Materials Project"}, {"formula": "O2", "share_of_atoms": 0.059}], "energy_above_that_mixture_meV_per_atom": 78}, "structure": {"cell": {"a": 8.417, "b": 8.418, "c": 8.579, "alpha": 60.66, "beta": 60.69, "gamma": 60.5}, "sites": [["Cr", "1a", 0, 0, 0], ["Cr", "1a", 0.4991, 0.5005, 0.5005], ["Ti", "1a", 0.2335, 0.2285, 0.3355], ["Ti", "1a", 0.7288, 0.7326, 0.8362], ["P", "1a", 0.1283, 0.8201, 0.6783], ["P", "1a", 0.3201, 0.6281, 0.1781], ["P", "1a", 0.3978, 0.1219, 0.6641], ["P", "1a", 0.6218, 0.898, 0.1644], ["P", "1a", 0.8345, 0.3846, 0.6714], ["P", "1a", 0.8854, 0.3344, 0.1713], ["O", "1a", 0.0137, 0.3742, 0.5], ["O", "1a", 0.0618, 0.2769, 0.2185], ["O", "1a", 0.0775, 0.8379, 0.8714], ["O", "1a", 0.139, 0.807, 0.1647], ["O", "1a", 0.1708, 0.9974, 0.5197], ["O", "1a", 0.2181, 0.0819, 0.8265], ["O", "1a", 0.2933, 0.4644, 0.1736], ["O", "1a", 0.3045, 0.6364, 0.6666], ["O", "1a", 0.338, 0.5761, 0.3717], ["O", "1a", 0.3884, 0.1754, 0.4716], ["O", "1a", 0.4119, 0.2944, 0.6717], ["O", "1a", 0.4501, 0.082, 0.1824], ["O", "1a", 0.4998, 0.6662, 0.0206], ["O", "1a", 0.5783, 0.7205, 0.3283], ["O", "1a", 0.5797, 0.9476, 0.684], ["O", "1a", 0.6638, 0.4216, 0.617], ["O", "1a", 0.6737, 0.8878, 0.9727], ["O", "1a", 0.6994, 0.3468, 0.3392], ["O", "1a", 0.7813, 0.5592, 0.7192], ["O", "1a", 0.7963, 0.9089, 0.1717], ["O", "1a", 0.8457, 0.1978, 0.839], ["O", "1a", 0.8763, 0.5143, 0.0002], ["O", "1a", 0.9189, 0.1655, 0.1161], ["O", "1a", 0.9626, 0.7968, 0.6734]], "relaxed_in": "r²SCAN+U (U = 1 eV on Cr and 1.4 eV on Ti)", "before_relaxation": {"source": "a calculated one from the Materials Project", "space_group": "R3c", "cell": {"a": 8.62, "c": 21.678}, "sites": [["Cr", "6a", 0, 0, 0], ["Ti", "6a", 0, 0, 0.2183], ["P", "18b", 0.0072, 0.2859, 0.1079], ["O", "18b", 0.0248, 0.1994, 0.768], ["O", "18b", 0.0315, 0.1995, 0.0492], ["O", "18b", 0.1592, 0.477, 0.8323], ["O", "18b", 0.1739, 0.4741, 0.1125]]}}, "notes_on_the_results": {"notes": ["The crystal's structure is within 0.1 Å of space group Cc.", "The crystal's relaxation began in space group R3c with 34 atoms in the primitive cell, and didn't keep that symmetry.", "Through its 6 O, each Cr shares corners with 6 P. Through its 6 O, each Ti shares corners with 6 P. Through its 4 O, each P shares corners with 2 Cr and 2 Ti.", "Another structure of this formula, one from the Materials Project in space group R3c, lies 2 meV per atom above the crystal, which counts as a tie, and has nearly the same volume.", "Occupations of the d shells' natural orbitals, out of 1 for each spin, with U = 1 eV on Cr and 1.4 eV on Ti: Cr1, majority 0.96, 0.54, 0.53, 0.40, 0.36 and minority 0.34, 0.33, 0.25, 0.24, 0.18; Cr2, majority 0.96, 0.54, 0.53, 0.40, 0.36 and minority 0.34, 0.33, 0.25, 0.24, 0.18; Ti1, 0.27, 0.26, 0.17 × 2, 0.16 in both spins; Ti2, 0.27, 0.26, 0.17 × 2, 0.16 in both spins.", "The electrons with a U may settle in several states, and this is the lowest that a search found in this cell. The orbitals with a U have less symmetry than the starting structure, and the atoms were free to follow.", "The band gap is direct, at Γ. Both edges of the gap belong to the majority spin.", "In our tests on oxides of tetravalent or pentavalent Cr, so narrow a gap in r²SCAN with a U was typically a quarter of HSE06's. So it may be several times too narrow, though the only one that we could set against measurement was too wide."]}, "run_times": {"relaxation_and_ground_state": ["The learned potential PET-OMat, first guess at the structure, which DFT may not use (34 atoms): 10 s on 4 vCPUs (Intel Xeon).", "r²SCAN+U single point, 5 runs (34 atoms): from 26 s (4×4×4 k-mesh, light settings) to 90 s (3×3×3 k-mesh, spin-polarised) on 4 vCPUs (AMD EPYC), summing to 4.8 min.", "r²SCAN+U single point, 63 runs: from 16 s (34 atoms, 4×4×4 k-mesh, spin-polarised, light settings) to 9.6 min (136 atoms, 40 k-points, spin-polarised) on 16 vCPUs (AMD EPYC), summing to 85 min.", "r²SCAN+U search for the lowest filling of the orbitals, 2 runs (34 atoms, spin-polarised, light settings): 2.6 min (9 k-points) and 7.4 min (8 k-points) on 4 vCPUs (AMD EPYC).", "r²SCAN+U search for the lowest filling of the orbitals (68 atoms, 4 k-points, spin-polarised, light settings): 40 s on 16 vCPUs (AMD EPYC).", "r²SCAN+U relaxation, 8 runs (spin-polarised): from 37 s (34 atoms, 50 k-points, 6 steps) to 8.1 min (68 atoms, 24 k-points, 19 steps) on 16 vCPUs (AMD EPYC), summing to 20 min.", "r²SCAN+U single point with band energies, 2 runs (34 atoms, 5×5×5 k-mesh, spin-polarised): 95 s (bands at 7 k-points) and 3.4 min (bands at 229 k-points) on 16 vCPUs (AMD EPYC).", "Together these used 31 vCPU-hours."]}}